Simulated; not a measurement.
{"formula": "HgCdTe2", "space_group": "Cm", "property": "relaxed structure and formation energy", "method": {"name": "r²SCAN+rVV10", "program": "dft", "known_error": "On compounds with a large volume per atom in our tests, it missed measured formation enthalpies by 0.06 eV per atom and volumes by 1.7% on average. Its competing phases and elements may have used any of our builds. Put on one zero, their energies agreed within 0.13 meV per atom in nine of ten, but about one magnetic run in fifty ended in another state."}, "notes": ["A learned potential took the relaxation's first steps, and DFT finished it. No distortion of lower symmetry was looked for, except any that an order of spins or orbitals brings, so the crystal may be unstable against one.", "The values with spin–orbit coupling rest on a further run, with no atom moved. All the others leave it out.", "The hull is built from a list of measured and predicted phases of these elements, in the same method. Most of those were relaxed by a learned potential and then loosely by DFT, which in a few left the potential's cell as it was.", "A label such as Hg1 counts that element's sites, in the structure's order.", "The formation energy is relative to solid Hg, hcp Cd and trigonal Te.", "Its two gaps alone don't show whether spin–orbit coupling has inverted the bands.", "With spin–orbit coupling a gap in r²SCAN+rVV10 is usually too narrow, unless the bands are inverted, so it needn't be nearer the real one than the gap without."], "caution": "Some of these results are doubtful; see the notes after them.", "structure": {"cell": {"a": 17.09, "b": 4.605, "c": 7.965, "beta": 117.7}, "sites": [["Hg", "2a", 0, 0, 0], ["Hg", "2a", 0.25, 0, 0.5845], ["Cd", "2a", 0.4999, 0, 0.4989], ["Cd", "2a", 0.7499, 0, 0.0842], ["Te", "2a", 0.1871, 0, 0.1875], ["Te", "2a", 0.437, 0, 0.77], ["Te", "2a", 0.6866, 0, 0.688], ["Te", "2a", 0.9367, 0, 0.271]], "relaxed_in": "r²SCAN+rVV10", "before_relaxation": {"source": "a calculated one from the Alexandria database", "space_group": "Cm", "cell": {"a": 17.372, "b": 4.684, "c": 8.103, "beta": 117.72}, "sites": [["Hg", "2a", 0, 0, 0], ["Hg", "2a", 0.2491, 0, 0.5837], ["Cd", "2a", 0.4991, 0, 0.4992], ["Cd", "2a", 0.75, 0, 0.084], ["Te", "2a", 0.1874, 0, 0.187], ["Te", "2a", 0.4365, 0, 0.77], ["Te", "2a", 0.6859, 0, 0.6881], ["Te", "2a", 0.9367, 0, 0.2715]]}}, "values": {"formation_energy_eV_per_atom": -0.33, "energy_above_hull_meV_per_atom": 9, "cohesive_energy_eV_per_atom": 2.1, "band_gap_eV": 0.32, "gap_is_direct": true, "least_direct_gap_eV": 0.32, "density_g_per_cm3": 6.8, "volume_Å3_per_atom": 34.69, "magnetic_order": "none", "formation_energy_with_spin_orbit_eV_per_atom": -0.334, "band_gap_with_spin_orbit_eV": 0.08, "least_direct_gap_with_spin_orbit_eV": 0.08, "dimensions_of_bonding": 3, "is_polar": true, "nearest_neighbours_Å": {"Cd–Te": 2.82, "Hg–Te": 2.83}, "neighbours": {"Hg1 and Hg2": "4 Te at 2.83 Å [HgTe₄ tetrahedron]", "Cd1 and Cd2": "4 Te at 2.82 to 2.83 Å [CdTe₄ tetrahedron]", "Te1 and Te3": "2 Cd at 2.82 Å and 2 Hg at 2.83 Å", "Te2": "1 Cd at 2.82 Å and 3 Hg at 2.83 Å", "Te4": "3 Cd (2 at 2.82 and 1 at 2.83 Å) and 1 Hg at 2.83 Å"}, "lowest_mixture_of_other_formulas": [{"formula": "CdTe", "space_group": "F-43m", "share_of_atoms": 0.5, "formation_energy_eV_per_atom": -0.517, "structure_is_from": "the Materials Project"}, {"formula": "HgTe", "space_group": "F-43m", "share_of_atoms": 0.5, "formation_energy_eV_per_atom": -0.161, "structure_is_from": "the Materials Project"}], "energy_above_that_mixture_meV_per_atom": 9}, "notes_on_the_results": {"notes": ["With a gap as narrow as this crystal's, r²SCAN+rVV10 can put the wrong valley lowest, as it does in Ge.", "Through its 4 Te, each Hg shares corners with 5 Hg (Hg–Te–Hg 109 to 110°) and 7 Cd. Through its 4 Te, each Cd shares corners with 7 Hg and 5 Cd (Cd–Te–Cd 109 to 110°).", "Another structure of this formula, one from the Materials Project in space group R3m, lies 5 meV per atom below the crystal. That structure has a formation energy of −0.335 eV per atom and 34.7 Å³ per atom, and is listed with 4 atoms in its primitive cell. On its own mesh of k-points, that structure's gap is 0.2 eV in r²SCAN+rVV10 (a full calculation, which looks between those k-points, may find it up to 1 eV narrower, or closed).", "No moments survive from a start with parallel spins.", "The band gap is direct, at Γ.", "In r²SCAN+rVV10, a gap as narrow as this crystal's is often half the real one, or less."]}, "run_times": {"relaxation_and_ground_state": ["The learned potential PET-MAD, first guess at the structure, which DFT may not use (8 atoms): 10 s on 4 vCPUs (Intel Xeon).", "r²SCAN+rVV10 single point, 5 runs (8 atoms): from 8 s (48 k-points, light settings) to 22 s (48 k-points, spin-polarised, light settings) on 4 vCPUs (AMD EPYC), summing to 74 s.", "r²SCAN+rVV10 single point (8 atoms, 192 k-points): 11 s on 16 vCPUs (AMD EPYC).", "r²SCAN+rVV10 relaxation (8 atoms, 64 k-points, 7 steps): 16 s on 16 vCPUs (AMD EPYC).", "r²SCAN+rVV10 single point with band energies (8 atoms, 80 k-points, bands at 141 k-points): 16 s on 16 vCPUs (AMD EPYC).", "r²SCAN+rVV10 single point with band energies (8 atoms, 80 k-points, bands at 5 k-points): 13 s on 4 vCPUs (AMD EPYC).", "r²SCAN+rVV10+SOC single point with band energies, 2 runs (8 atoms, 48 k-points): 11 s (bands at 9 k-points) and 19 s (with a search for the band edges over many further k-points) on 16 vCPUs (AMD EPYC).", "Together these used 26 vCPU-minutes."]}}